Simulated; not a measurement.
{"series": "surface segregation, as the dopant changes (its sublattice: anion sites; crystal: InP; face: (110); cover: none)", "what_changes": "the dopant", "about": "These values are gathered from the members' own records, and the series may have further members that aren't given here. A pair of members is compared in the methods that have both. The methods disagree on it if two put it in opposite orders, each by more than any stated margin, and it's otherwise too close to tell if one is within that margin. Signs are counted likewise. A percentage is null where the mean size is within the margin. Agreement between methods doesn't show that they're right.", "quantities": [{"quantity": "the segregation energy from a deep layer to the lowest site in the outermost layer of the atoms that it replaces, with any cover left in place, in eV", "methods_and_checks": ["Plane-wave PAW DFT on slabs in the DFT code, with no zero-point terms. The structures were relaxed with r²SCAN+rVV10, and any other method is a single point on those. This sort of step missed our check against measurements. Against 6 measured segregation enthalpies on Si(001) and Ge(001), r²SCAN+rVV10 was off by 0.29 eV on average (53% of their mean size), and too low in 4. On the same structures the error was 0.30 eV (53%) in HSE06-D3(BJ), 0.26 eV (47%) in rev-vdW-DF2, 0.28 eV (51%) in RPBE. Of 9 differences over 0.3 eV between those cases, r²SCAN+rVV10 had the right sign in 8, and was off by 0.39 eV (72%) on average. The references are all one laboratory's, from growth that may not have reached equilibrium, and no compound was checked. RPBE has no dispersion term, so can put a state that dispersion binds, as it does a large adsorbed molecule, far too high. The methods' agreement is therefore also counted without it. "], "members": [{"member": "As", "r²SCAN+rVV10": -0.23, "HSE06-D3(BJ)": -0.21, "rev-vdW-DF2": -0.26, "RPBE": -0.27, "ωB97M-V": -0.22}, {"member": "Bi", "r²SCAN+rVV10": -1.11, "HSE06-D3(BJ)": -1.01, "rev-vdW-DF2": -1.12, "RPBE": -1.19, "ωB97M-V": -1.05}, {"member": "C", "note": "The program warned of one of its states in HSE06-D3(BJ).", "r²SCAN+rVV10": -0.16, "HSE06-D3(BJ)": -0.49, "rev-vdW-DF2": 0.17, "RPBE": 0.04}, {"member": "N", "r²SCAN+rVV10": 0.05, "HSE06-D3(BJ)": -0.07, "rev-vdW-DF2": 0.11, "RPBE": 0.06, "ωB97M-V": 0.05}, {"member": "O", "r²SCAN+rVV10": -0.75, "HSE06-D3(BJ)": -0.9, "rev-vdW-DF2": -0.59, "RPBE": -0.63}, {"member": "S", "note": "Its own record lists a doubt. On a finer k-mesh, r²SCAN+rVV10 gives -0.82 eV. The program warned of one of its states in HSE06-D3(BJ).", "r²SCAN+rVV10": -1.0, "HSE06-D3(BJ)": -1.11, "rev-vdW-DF2": -0.74, "RPBE": -0.78}, {"member": "Sb", "r²SCAN+rVV10": -0.68, "HSE06-D3(BJ)": -0.6, "rev-vdW-DF2": -0.7, "RPBE": -0.73, "ωB97M-V": -0.62}, {"member": "Se", "note": "The program warned of one of its states in HSE06-D3(BJ).", "r²SCAN+rVV10": -1.12, "HSE06-D3(BJ)": -1.23, "rev-vdW-DF2": -0.86, "RPBE": -0.87}, {"member": "Si", "note": "The program warned of one of its states in HSE06-D3(BJ).", "r²SCAN+rVV10": -0.43, "HSE06-D3(BJ)": -0.72, "rev-vdW-DF2": -0.19, "RPBE": -0.21}, {"member": "Te", "note": "Its own record lists a doubt. On a finer k-mesh, r²SCAN+rVV10 gives -1.17 eV. The program warned of one of its states in HSE06-D3(BJ).", "r²SCAN+rVV10": -1.38, "HSE06-D3(BJ)": -1.35, "rev-vdW-DF2": -1.19, "RPBE": -1.28}], "agreement": {"margin": 0.03, "all methods but RPBE": {"on_each_member's_sign": {"agree": 8, "disagree": 2}, "on_each_pair's_order": {"agree": 38, "disagree": 7}}, "all methods": {"on_each_member's_sign": {"agree": 8, "disagree": 2}, "on_each_pair's_order": {"agree": 38, "disagree": 7}}, "HSE06-D3(BJ) against r²SCAN+rVV10": {"on_each_member's_sign": {"agree": 9, "disagree": 1}, "on_each_pair's_order": {"agree": 41, "disagree": 3, "too_close_to_tell": 1}, "mean_difference": -0.088, "mean_absolute_difference_as_percent_of_the_mean_size": 19.4, "mean_absolute_difference_in_changes_between_members_as_percent_of_their_mean_size": 30.2}, "rev-vdW-DF2 against r²SCAN+rVV10": {"on_each_member's_sign": {"agree": 9, "disagree": 1}, "on_each_pair's_order": {"agree": 41, "disagree": 3, "too_close_to_tell": 1}, "mean_difference": 0.144, "mean_absolute_difference_as_percent_of_the_mean_size": 22.6, "mean_absolute_difference_in_changes_between_members_as_percent_of_their_mean_size": 27.6}, "ωB97M-V against r²SCAN+rVV10": {"on_each_member's_sign": {"agree": 4, "disagree": 0}, "on_each_pair's_order": {"agree": 6, "disagree": 0}, "mean_difference": 0.0325, "mean_absolute_difference_as_percent_of_the_mean_size": 6.3, "mean_absolute_difference_in_changes_between_members_as_percent_of_their_mean_size": 5.9}, "RPBE against r²SCAN+rVV10": {"on_each_member's_sign": {"agree": 9, "disagree": 1}, "on_each_pair's_order": {"agree": 41, "disagree": 2, "too_close_to_tell": 2}, "mean_difference": 0.095, "mean_absolute_difference_as_percent_of_the_mean_size": 18.7, "mean_absolute_difference_in_changes_between_members_as_percent_of_their_mean_size": 26.2}}}, {"quantity": "the segregation energy from a deep layer to the lowest site in the second outermost layer of the atoms that it replaces, with any cover left in place, in eV", "methods_and_checks": ["Plane-wave PAW DFT on slabs in the DFT code, with no zero-point terms. The structures were relaxed with r²SCAN+rVV10, and any other method is a single point on those. This sort of step missed our check against measurements. Against 6 measured segregation enthalpies on Si(001) and Ge(001), r²SCAN+rVV10 was off by 0.29 eV on average (53% of their mean size), and too low in 4. On the same structures the error was 0.30 eV (53%) in HSE06-D3(BJ), 0.26 eV (47%) in rev-vdW-DF2, 0.28 eV (51%) in RPBE. Of 9 differences over 0.3 eV between those cases, r²SCAN+rVV10 had the right sign in 8, and was off by 0.39 eV (72%) on average. The references are all one laboratory's, from growth that may not have reached equilibrium, and no compound was checked. RPBE has no dispersion term, so can put a state that dispersion binds, as it does a large adsorbed molecule, far too high. The methods' agreement is therefore also counted without it. "], "members": [{"member": "As", "r²SCAN+rVV10": -0.01, "HSE06-D3(BJ)": 0.0, "rev-vdW-DF2": -0.02, "RPBE": -0.02, "ωB97M-V": -0.01}, {"member": "Bi", "r²SCAN+rVV10": -0.16, "HSE06-D3(BJ)": -0.11, "rev-vdW-DF2": -0.19, "RPBE": -0.18, "ωB97M-V": -0.11}, {"member": "C", "note": "The program warned of one of its states in HSE06-D3(BJ).", "r²SCAN+rVV10": -0.11, "HSE06-D3(BJ)": -0.15, "rev-vdW-DF2": -0.05, "RPBE": -0.07}, {"member": "N", "r²SCAN+rVV10": -0.18, "HSE06-D3(BJ)": -0.2, "rev-vdW-DF2": -0.15, "RPBE": -0.17, "ωB97M-V": -0.2}, {"member": "O", "r²SCAN+rVV10": -0.21, "HSE06-D3(BJ)": -0.22, "rev-vdW-DF2": -0.19, "RPBE": -0.2}, {"member": "S", "note": "Its own record lists a doubt. On a finer k-mesh, r²SCAN+rVV10 gives -0.32 eV. The program warned of one of its states in HSE06-D3(BJ).", "r²SCAN+rVV10": -0.5, "HSE06-D3(BJ)": -0.54, "rev-vdW-DF2": -0.31, "RPBE": -0.39}, {"member": "Sb", "r²SCAN+rVV10": -0.09, "HSE06-D3(BJ)": -0.06, "rev-vdW-DF2": -0.11, "RPBE": -0.1, "ωB97M-V": -0.07}, {"member": "Se", "note": "The program warned of one of its states in HSE06-D3(BJ).", "r²SCAN+rVV10": -0.53, "HSE06-D3(BJ)": -0.59, "rev-vdW-DF2": -0.34, "RPBE": -0.39}, {"member": "Si", "note": "The program warned of one of its states in HSE06-D3(BJ).", "r²SCAN+rVV10": -0.14, "HSE06-D3(BJ)": -0.25, "rev-vdW-DF2": -0.08, "RPBE": -0.06}, {"member": "Te", "note": "Its own record lists a doubt. On a finer k-mesh, r²SCAN+rVV10 gives -0.36 eV. The program warned of one of its states in HSE06-D3(BJ).", "r²SCAN+rVV10": -0.57, "HSE06-D3(BJ)": -0.54, "rev-vdW-DF2": -0.45, "RPBE": -0.58}], "agreement": {"margin": 0.03, "all methods but RPBE": {"on_each_member's_sign": {"agree": 9, "disagree": 0, "too_close_to_tell": 1}, "on_each_pair's_order": {"agree": 31, "disagree": 6, "too_close_to_tell": 8}}, "all methods": {"on_each_member's_sign": {"agree": 9, "disagree": 0, "too_close_to_tell": 1}, "on_each_pair's_order": {"agree": 31, "disagree": 7, "too_close_to_tell": 7}}, "HSE06-D3(BJ) against r²SCAN+rVV10": {"on_each_member's_sign": {"agree": 9, "disagree": 0, "too_close_to_tell": 1}, "on_each_pair's_order": {"agree": 34, "disagree": 3, "too_close_to_tell": 8}, "mean_difference": -0.016, "mean_absolute_difference_as_percent_of_the_mean_size": 16.0, "mean_absolute_difference_in_changes_between_members_as_percent_of_their_mean_size": 25.0}, "rev-vdW-DF2 against r²SCAN+rVV10": {"on_each_member's_sign": {"agree": 9, "disagree": 0, "too_close_to_tell": 1}, "on_each_pair's_order": {"agree": 36, "disagree": 0, "too_close_to_tell": 9}, "mean_difference": 0.061, "mean_absolute_difference_as_percent_of_the_mean_size": 29.2, "mean_absolute_difference_in_changes_between_members_as_percent_of_their_mean_size": 41.3}, "ωB97M-V against r²SCAN+rVV10": {"on_each_member's_sign": {"agree": 3, "disagree": 0, "too_close_to_tell": 1}, "on_each_pair's_order": {"agree": 5, "disagree": 0, "too_close_to_tell": 1}, "mean_difference": 0.0125, "mean_absolute_difference_as_percent_of_the_mean_size": 20.5, "mean_absolute_difference_in_changes_between_members_as_percent_of_their_mean_size": 39.7}, "RPBE against r²SCAN+rVV10": {"on_each_member's_sign": {"agree": 9, "disagree": 0, "too_close_to_tell": 1}, "on_each_pair's_order": {"agree": 37, "disagree": 1, "too_close_to_tell": 7}, "mean_difference": 0.034, "mean_absolute_difference_as_percent_of_the_mean_size": 17.6, "mean_absolute_difference_in_changes_between_members_as_percent_of_their_mean_size": 28.0}}}]}